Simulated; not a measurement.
{"formula": "TiFeCoAl", "space_group": "F-43m", "property": "band gap", "method": {"name": "HSE06, without phonons or spin–orbit coupling, but for the values that name the coupling", "program": "dft", "known_error": "In our tests on eight compounds of Cr, Fe, Co or Ni without moments, HSE06's gap was always wider than the measured one, by 0.5 to 2.3 eV, about as much as it lay above plain r²SCAN's."}, "structure": {"cell": {"a": 5.761}, "sites": [["Ti", "4a", 0, 0, 0], ["Fe", "4c", 0.25, 0.25, 0.25], ["Co", "4d", 0.75, 0.75, 0.75], ["Al", "4b", 0.5, 0.5, 0.5]], "relaxed_in": "r²SCAN", "starting_structure": "a calculated one from the Materials Project"}, "values": {"band_gap_eV": 1.45, "gap_type": "direct", "valence_top_at": "Γ", "conduction_bottom_at": "Γ", "least_direct_gap_eV": 1.45, "band_gap_with_spin_orbit_eV": 1.44}, "ground_state": {"method": "r²SCAN", "program": "dft", "energy_above_hull_meV_per_atom": 0, "band_gap_eV": 0.43, "magnetic_order": "none"}, "notes_on_the_results": {"notes": ["The gap with spin–orbit coupling is HSE06's, less the 0.01 eV that the coupling takes from the gap in r²SCAN on this structure."]}, "run_times": {"this_property": ["HSE06 single point with band energies (4 atoms, 7×7×7 k-mesh, bands at 4 k-points): 12 s on 16 vCPUs (AMD EPYC).", "r²SCAN+SOC single point with band energies (4 atoms, 7×7×7 k-mesh, with a search for the band edges over many further k-points): 10 s on 4 vCPUs (AMD EPYC).", "Together these used 3.9 vCPU-minutes.", "Of these, the runs added for a study of the band edges with spin–orbit coupling (methods run: r²SCAN+SOC) used 40 vCPU-seconds.", "A calculation may also rest on runs that weren't added for it."]}}